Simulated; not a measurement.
{"series": "Loss of chd from M(MeCp)(chd) as a neutral molecule, in the gas", "what_changes": "the central atom, M", "about": "These values are gathered from the members' own records, and the series may have further members that aren't given here. A pair of members is compared in the methods that have both. The methods disagree on it if two put it in opposite orders, each by more than any stated margin, and it's otherwise too close to tell if one is within that margin. Signs are counted likewise. A percentage is null where the mean size is within the margin. Agreement between methods doesn't show that they're right.", "quantities": [{"quantity": "the reaction's enthalpy at 298 K, in kJ/mol", "methods_and_checks": ["Single points, in Gaussian bases, on PBE0-D3(BJ) structures, with shared vibrational and spin–orbit terms. CCSD(T) is in a triple-zeta basis, with MP2's correction to quadruple zeta. A member may never have been made. The check that follows covers only the members that are marked as within it. On 25 measured binding enthalpies of neutral ligands (mostly CO on transition metals, and amines and ethers on group 13), ωB97M-V is off by a mean of 13 kJ/mol (12%), and misses the marks that were set beforehand."], "members": [{"member": "Co(MeCp)(chd)", "note": "ωB97M-V's reaction energy is 98 kJ/mol below CCSD(T)'s 336 (both electronic), so the main value is unsure. CCSD(T) is unsure for Co(MeCp)(chd), whose T1 diagnostic is 0.041. The DFT code warned of Co(MeCp) in CCSD(T) (reference not lowest), so that method's value is less sure. Its own record has more doubts.", "ωB97M-V": 227.9, "PBE0-D3(BJ)": 242.3, "r²SCAN-D4": 320.8, "ωB97M(2)": 438.6, "CCSD(T)": 326.0}, {"member": "Rh(MeCp)(chd)", "note": "ωB97M-V's reaction energy is 52 kJ/mol below CCSD(T)'s 373 (both electronic), so the main value is unsure.", "ωB97M-V": 311.8, "PBE0-D3(BJ)": 332.0, "r²SCAN-D4": 354.2, "ωB97M(2)": 377.6, "CCSD(T)": 363.9}, {"member": "Ir(MeCp)(chd)", "ωB97M-V": 456.5, "PBE0-D3(BJ)": 466.5, "r²SCAN-D4": 453.4, "ωB97M(2)": 500.8, "CCSD(T)": 473.0}], "agreement": {"margin": 4.0, "all methods": {"on_each_member's_sign": {"agree": 3, "disagree": 0}, "on_each_pair's_order": {"agree": 2, "disagree": 1}}, "PBE0-D3(BJ) against ωB97M-V": {"on_each_member's_sign": {"agree": 3, "disagree": 0}, "on_each_pair's_order": {"agree": 3, "disagree": 0}, "mean_difference": 14.9, "mean_absolute_difference_as_percent_of_the_mean_size": 4.5, "mean_absolute_difference_in_changes_between_members_as_percent_of_their_mean_size": 4.5}, "r²SCAN-D4 against ωB97M-V": {"on_each_member's_sign": {"agree": 3, "disagree": 0}, "on_each_pair's_order": {"agree": 3, "disagree": 0}, "mean_difference": 44.1, "mean_absolute_difference_as_percent_of_the_mean_size": 13.9, "mean_absolute_difference_in_changes_between_members_as_percent_of_their_mean_size": 42.0}, "ωB97M(2) against ωB97M-V": {"on_each_member's_sign": {"agree": 3, "disagree": 0}, "on_each_pair's_order": {"agree": 2, "disagree": 1}, "mean_difference": 107.0, "mean_absolute_difference_as_percent_of_the_mean_size": 32.2, "mean_absolute_difference_in_changes_between_members_as_percent_of_their_mean_size": 72.8}, "CCSD(T) against ωB97M-V": {"on_each_member's_sign": {"agree": 3, "disagree": 0}, "on_each_pair's_order": {"agree": 3, "disagree": 0}, "mean_difference": 55.6, "mean_absolute_difference_as_percent_of_the_mean_size": 16.7, "mean_absolute_difference_in_changes_between_members_as_percent_of_their_mean_size": 35.7}}}]}